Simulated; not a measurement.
{"step": "SiH3N(CH3)2* → SiH2N(CH3)2* + H*", "covered_by": "Mo*, 24 in the cell, or 17.7 a nm²", "face": "Mo₃Si(110)", "about": "Part of a network of reactions for the thermal atomic layer deposition of Mo3Si on itself. The slab was cut from the crystal at rev-vdW-DF2's lattice (a = 4.891 Å), and is 6.7 Å thick, with its lowest 44% of atoms held and Si outermost. In rev-vdW-DF2 it had the lowest surface energy of 15 endings of 5 low-index faces that aren't polar, each in its smallest cell, at chemical potentials midway between those of the film's equilibria with its two neighbouring solids. In rev-vdW-DF2's tests of this slab with Cl, CO and an adatom, a finer k-mesh than the energies' moved an energy of adsorption by up to 0.008 eV (0.5%), a wider cell (where the site was the same) by 0.005 eV (0.3%), and more held layers by 0.05 eV (3.1%), where the percentages are of those energies' mean size.", "method": "Plane-wave PAW DFT in our DFT code. rev-vdW-DF2 made the structures and vibrations, from starts that learned potentials proposed, and r²SCAN+rVV10, optB88-vdW and RPBE are single points on those structures. optB88-vdW is close kin to rev-vdW-DF2, so their agreement shows little. RPBE has no dispersion, so it binds large fragments too weakly, to the slab and to each other. A star marks what is adsorbed. Energies are electronic, with no zero-point energy unless they say so. PET-MAD ran with D3 dispersion. The slab is Mo48Si24, with its lowest 32 atoms held, in a cell of 1.35 nm² by 27.5 Å, with a dipole correction. Its k-mesh is 2×2 shifted for structures and 3×3 shifted for energies, which are extrapolated from a Gaussian smearing of 0.2 eV. Each energy had a search for lower electronic states. rev-vdW-DF2's also tested for a magnet, and the other methods have spin only where it found one. In a bond or a structure the slab's atoms are marked (s) and the layer's (l), and z is from the slab's highest atom under the layer alone. Atoms count as bonded within 1.22 times the sum of their covalent radii plus 0.1 Å, and hollows of different stacking aren't told apart. Wavenumbers are with the slab held still, so by the reduced mass the stretch of a bond to one of its atoms is too low, by up to about half where that atom is much the lighter. The layer is held still too, so the stretch of a heavy atom's bond to one of its light atoms can be several times too low. The layer serves as the surface. Its atoms stay near their places in the lowest arrangement found in which all touch the slab, and none of the slab's moves by over about 1.8 Å. Each energy is taken against that layer alone. Whatever the equation names is added to the whole layer. Whether such a layer would form, or last at a process's temperature, isn't tested here. Each reactant and product is at its lowest found, in a cell of its own with the whole layer.", "the_layer_alone_in_rev-vdW-DF2": {"copies_by_their_bonds": {"Mo to 3 Mo and 3 Si": 8, "Mo to 2 Mo and 2 Si": 8, "Mo to 1 Si": 8}, "contacts_of_bonding_length_between_copies": {"Mo–Mo": 80}}, "search": "The learned potential PET-MAD began 18 scans and 40 guesses with the bonds half made, and refined the lowest. DFT tried 2 of its lowest paths, and a lower one may exist. Moves between sites are taken to be faster than the step.", "known_errors": ["Against 15 barriers of small molecules on Ru, Rh, Ir and NiAl, derived from measurements (three are those of functionals that match molecular beams, one of them RPBE), the mean absolute error was 0.41 eV (46% of the mean size) in rev-vdW-DF2, 0.50 (55%) in r²SCAN+rVV10, 0.35 (39%) in optB88-vdW and 0.16 (18%) in RPBE. On average rev-vdW-DF2 put the 7 from the gas 0.56 eV (77%) too low, the 5 splittings on the surface 0.29 eV (31%) too low and the 3 recombinations 0.28 eV (22%) too high. In rev-vdW-DF2, 29 differences between them of over 0.2 eV (0.87 on average) were 58% off, and 86% had the right sign. So rev-vdW-DF2 missed our pass mark (0.2 eV and 25%, with differences under 50% off and 85% right in sign). RPBE met it. Trends between faces are barely tested. No measured case had a halogen, a precursor or a large ligand, or was on Mo or a silicide.", "That check is of clean faces. Among spectators only two values were checked, water's binding among O on Ru and CO's barrier to burning among O on Rh (with 0.44 of a layer, against the measured 0.5), and the mean absolute error was 0.18 eV (20% of the mean size) in rev-vdW-DF2, 0.33 (37%) in r²SCAN+rVV10, 0.18 (21%) in optB88-vdW and 0.27 (30%) in RPBE. These are too few for a pass.", "A lower arrangement may exist. A fragment that is no step's reactant has seldom had such a start.", "Of 161 random states and tops on covered faces, a search twice as long from another seed found one lower by over 0.1 eV for 29 (18%), by 1.12 eV at most, and only a higher one for 25. It found one for 1 of the 2 that had none.", "In 14 random cases with no spin in the narrower cells, VASP's r²SCAN+rVV10 gave the saddles' heights over their two ends within 0.008 eV of this program's on average (1.0% of their mean size), and 0.04 eV at worst."], "outcome": "The top is a saddle that was converged on DFT's forces, with a negative curvature along its mode. DFT relaxations from its two sides gave the structures before and after it. Those could stop at 0.05 eV/Å, so either may be a shelf and no true minimum. The saddle's mode hardly changes the reacting Si–H distance, so it's mainly another motion, such as a turn, a slide or an approach to the slab.", "top_above_the_reactants_eV": {"covered": {"optB88-vdW": 0.41, "RPBE": 0.42}, "clean": {"rev-vdW-DF2": 0.13, "r²SCAN+rVV10": 0.16, "optB88-vdW": 0.13, "RPBE": 0.13}}, "top_above_the_free_molecule_eV": {"covered": {"rev-vdW-DF2": -3.15, "r²SCAN+rVV10": -3.53, "optB88-vdW": -2.98, "RPBE": -1.93, "range": "1.60 eV, 55% of their mean size (0.55 eV without RPBE)", "signs": "agree"}, "clean": {"rev-vdW-DF2": -2.13, "r²SCAN+rVV10": -2.3, "optB88-vdW": -1.96, "RPBE": -0.97}}, "rise_of_the_top_from_the_clean_face_eV": {"r²SCAN+rVV10": -1.23, "optB88-vdW": -1.01, "RPBE": -0.96, "signs": "agree"}, "rates": {"about": "By transition-state theory, at kT/h over the highest in free energy of the top and the two sides, with no tunnelling, diffusion or count of equivalent paths. Where two fragments meet, a constant is per site, and is to be multiplied by both coverages. The adsorbate's atoms vibrate harmonically on a rigid slab, with imaginary modes and those under 50 cm⁻¹ raised to that, which understates the entropy of what is loosely bound. They leave out the layer's own vibrations and the entropy of its arrangements. The products apart have no energy here, so no rise to them is counted.", "°C": [200, 300, 400], "forward": {"rev-vdW-DF2_zero_point_change_to_the_top_eV": -0.05, "rev-vdW-DF2_prefactor_over_the_top_at_300_°C_per_s": "5.2e+12", "log10_rate_constant_per_s": {"rev-vdW-DF2": [9.4, 10.0, 10.4], "r²SCAN+rVV10": [9.4, 10.0, 10.4], "optB88-vdW": [8.9, 9.6, 10.1], "RPBE": [8.8, 9.5, 10.0], "range": [0.6, 0.5, 0.4], "range_without_RPBE": [0.5, 0.4, 0.3]}}, "from_the_gas": {"about": "Of an ideal gas that is trapped at every collision, and then either leaves or takes this step, on 15 sites a nm².", "collisions_per_site_and_s_at_10_Pa": [9300.0, 8500.0, 7800.0], "log10_chance_per_collision": {"rev-vdW-DF2": [0.0, 0.0, 0.0], "r²SCAN+rVV10": [0.0, 0.0, 0.0], "optB88-vdW": [0.0, 0.0, 0.0], "RPBE": [0.0, 0.0, 0.0], "range": [0.0, 0.0, 0.0], "range_without_RPBE": [0.0, 0.0, 0.0]}}}, "in_rev-vdW-DF2": {"apart": {"SiH3N(CH3)2*": "N to 1 Mo; Si to 4 Mo; H to 1 Mo (×2)", "H*": "H to 2 Mo"}, "along_the_path": {"before": {"eV_against_the_top_on_the_structures_mesh": -0.35, "parting_Si10–H12_Å": 1.5, "bonded": "N to 1 Mo; Si to 4 Mo; H to 1 Mo (×2)"}, "top": {"eV_against_the_top_on_the_structures_mesh": 0.0, "parting_Si10–H12_Å": 1.57, "bonded": "N to 1 Mo; Si to 6 Mo; H to 1 Mo (×2)"}, "after": {"eV_against_the_top_on_the_structures_mesh": -0.6, "parting_Si10–H12_Å": 2.89, "bonded": "N to 1 Mo; Si to 5 Mo; H to 1 Mo (×2); H to 3 Mo"}}, "at_the_top": {"bonds_to_the_slab_Å": {"N5–Mo(l)": [2.19], "Si10–Mo(l)": [2.59, 2.69, 2.75, 2.8, 3.02, 3.2], "H11–Mo(l)": [1.87], "H13–Mo(l)": [1.83]}, "own_bonds_Å": {"C1–N5": 1.48, "N5–C6": 1.48, "N5–Si10": 1.99, "Si10–H11": 1.69, "Si10–H12": 1.57, "Si10–H13": 1.75}, "bader_charge_e": -0.83, "bader_charges_e": {"C1": 0.3, "N5": -1.28, "C6": 0.29, "Si10": 1.53}, "work_function_eV": {"the_layer_alone": 4.19, "with_it": 3.89}, "wavenumbers_cm-1": "504i 82 113 122 181 190 191 210 306 314 355 405 486 553 814 870 879 980 1008 1068 1097 1125 1150 1189 1361 1379 1405 1407 1425 1430 1441 1501 1680 2890 2897 2961 2966 2975 3017", "structure_Å": "C1 0.00 0.00 5.39; H2 0.53 -0.79 4.84; H3 0.71 0.82 5.57; H4 -0.34 -0.40 6.36; N5 -1.15 0.50 4.61; C6 -1.81 1.57 5.41; H7 -2.19 1.15 6.36; H8 -1.07 2.36 5.64; H9 -2.63 2.02 4.85; Si10 -2.27 -0.79 3.60; H11 -1.09 -1.90 4.09; H12 -3.28 -1.94 3.96; H13 -3.53 0.27 4.18; Mo(l) -0.65 1.19 2.59; Mo(l) -4.34 -1.89 1.70; Mo(l) -0.06 -2.17 2.55; Mo(l) -2.36 -3.29 1.60; Mo(l) -1.82 -0.36 1.08; Mo(l) -4.13 0.82 2.53"}}, "notes": ["Where a top lies below the reactants or the products, the barrier is only the rise to the higher of those."], "doubts": ["Some of these results are doubtful; see the notes after them."], "notes_on_the_results": {"doubts": ["On PET-MAD 77 of 112 starts of SiH3N(CH3)2* broke up, so it may split as it lands. Its state is only the lowest that stayed whole."]}, "run_times": ["a search for a fragment's layers with the learned potential PET-MAD (100 atoms): 3,486 s on 16 vCPUs (AMD EPYC).", "anneals by molecular dynamics, and relaxations with a learned potential, and not DFT (96 atoms): 92 s on one shared H100.", "relaxations with a learned potential, and not DFT (96 atoms): 1 s on one shared H100.", "rev-vdW-DF2 relaxation of a slab in our DFT code, 4 runs (96 atoms): 214 to 279 s each on 16 vCPUs (AMD EPYC).", "rev-vdW-DF2 single point on a slab in our DFT code, with a search for lower electronic states, 4 runs (96 to 109 atoms): 47 to 770 s each on 16 vCPUs (AMD EPYC, Intel Xeon).", "a search for a fragment's poses with the learned potential PET-MAD (109 atoms): 2,344 s on 16 vCPUs (Intel Xeon).", "a search for a step's saddles with the learned potential PET-MAD (109 atoms): 1,926 s on 16 vCPUs (AMD EPYC).", "rev-vdW-DF2 search for a saddle and its ends in our DFT code, with the learned potential PET-MAD choosing the steps (109 atoms): 2,006 s on 16 vCPUs (Intel Xeon).", "r²SCAN+rVV10 single point on a slab in our DFT code, with a search for lower electronic states, 2 runs (96 to 109 atoms): 383 to 705 s each on 16 vCPUs (Intel Xeon).", "optB88-vdW single point on a slab in our DFT code, with a search for lower electronic states, 2 runs (96 to 109 atoms): 114 to 135 s each on 16 vCPUs (AMD EPYC, Intel Xeon).", "RPBE single point on a slab in our DFT code, with a search for lower electronic states, 2 runs (96 to 109 atoms): 61 to 151 s each on 16 vCPUs (AMD EPYC, Intel Xeon).", "rev-vdW-DF2 force constants of an adsorbate by finite differences in our DFT code, 3 runs (109 atoms): 718 to 1,958 s each on 16 vCPUs (AMD EPYC, Intel Xeon)."]}